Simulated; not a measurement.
{"formula": "CuCrTe4", "space_group": "C2/m", "property": "band gap", "method": {"name": "HSE06, without phonons or spin–orbit coupling", "program": "dft", "known_error": "In our tests HSE06 left no gap in two magnets that are measured to have one of about 1 eV or more."}, "notes": ["The calculation keeps the crystal's symmetry, so it could miss a gap that needs orbitals or charges to order, or atoms to pair.", "The remaining notes are on the crystal's structure and ground state.", "r²SCAN+rVV10 can give a metal moments that are too large, or that the real one lacks, and can choose the wrong order."], "caution": "The crystal's structure or ground state is in some doubt; see the notes after the results.", "structure": {"cell": {"a": 12.622, "b": 3.995, "c": 7.118, "beta": 121.53}, "sites": [["Cu", "2a", 0, 0, 0], ["Cr", "2d", 0, 0.5, 0.5], ["Te", "4i", 0.1152, 0, 0.4137], ["Te", "4i", 0.3526, 0, 0.0557]], "relaxed_in": "r²SCAN+rVV10", "starting_structure": "a calculated one from the Alexandria database"}, "values": {"band_gap_eV": 0.0}, "ground_state": {"method": "r²SCAN+rVV10", "program": "dft", "energy_above_hull_meV_per_atom": 54, "band_gap_eV": 0.0, "band_gap_with_spin_orbit_eV": 0.0, "magnetic_order": "antiferromagnetic"}, "notes_on_the_results": {"notes": ["The remaining notes are on the crystal's structure and ground state.", "Another structure of this formula, one built by analogy with a form of AuCrTe₄, in space group P2/m, lies 29 meV per atom below the crystal."]}, "run_times": {"this_property": ["HSE06 single point with band energies (12 atoms, 54 k-points, bands at 7 k-points, spin-polarised): 2.1 min on 16 vCPUs (Intel Xeon).", "HSE06 single point with band energies (12 atoms, 54 k-points, bands at 7 k-points, spin-polarised): 3.1 min on 32 vCPUs (Intel Xeon).", "PBEsol+U single point, 6 runs (12 atoms, 12 k-points, spin-polarised): 10 to 14 s each on 4 vCPUs, summing to 72 s.", "PBEsol+U search for the lowest filling of the orbitals (12 atoms, 12 k-points, spin-polarised, light settings): 11 s on 4 vCPUs (Intel Xeon).", "Together these used 2.3 vCPU-hours."]}}